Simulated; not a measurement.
{"formula": "LaGe", "space_group": "Cmcm", "property": "relaxed structure and formation energy", "method": {"name": "r²SCAN", "program": "dft", "known_error": "On alloys and other crystals with few anions or none in our tests, it missed measured formation enthalpies by 0.05 eV per atom and volumes by 1.5% on average."}, "notes": ["A learned potential took the relaxation's first steps, and DFT finished it. No distortion of lower symmetry was looked for, except any that an order of spins or orbitals brings, so the crystal may be unstable against one.", "The hull is built from a list of measured and predicted phases of these elements, in the same method. Most of those were relaxed by a learned potential and then loosely by DFT, which in a few left the potential's cell as it was.", "The states at the Fermi level are averaged over about 0.1 eV.", "A label such as La1 counts that element's sites, in the structure's order.", "The formation energy is relative to double hcp La and diamond Ge.", "The relaxed crystal is itself among the listed phases, one from the Materials Project."], "values": {"formation_energy_eV_per_atom": -0.942, "energy_above_hull_meV_per_atom": 0, "cohesive_energy_eV_per_atom": 4.85, "band_gap_eV": 0.0, "states_at_fermi_level_per_eV_per_atom": 0.63, "unenhanced_sommerfeld_coefficient_mJ_per_K2_per_mol_of_atoms": 1.48, "density_g_per_cm3": 6.52, "volume_Å3_per_atom": 26.94, "magnetic_order": "none", "list_of_orders": [{"order": "parallel spins", "energy_meV_per_magnetic_atom": -1.4}, {"order": "no moments", "energy_meV_per_magnetic_atom": 0}], "dimensions_of_bonding": 3, "is_polar": false, "nearest_neighbours_Å": {"Ge–Ge": 2.62, "La–Ge": 3.17}, "neighbours": {"La1": "8 Ge (4 at 3.18 and 4 at 3.33 Å) and 5 La (2 at 3.62, 1 at 3.79 and 2 at 3.90 Å)", "La2": "6 Ge (4 at 3.17 and 2 at 3.19 Å) and 3 La (1 at 3.79 and 2 at 3.90 Å)", "Ge": "2 Ge at 2.62 and 2.87 Å (106° apart) and 7 La at 3.17 to 3.33 Å"}, "lowest_mixture_of_other_formulas": [{"formula": "La4Ge3", "space_group": "I-43d", "share_of_atoms": 0.636, "formation_energy_eV_per_atom": -0.974, "structure_is_by_analogy": true}, {"formula": "La3Ge5", "space_group": "Fdd2", "share_of_atoms": 0.364, "formation_energy_eV_per_atom": -0.855, "structure_is_from": "the Materials Project"}], "energy_above_that_mixture_meV_per_atom": -12}, "measured": ["Measured at an unlisted temperature: a = 4.559 Å, b = 13.766 Å and c = 6.745 Å (Zeitschrift für Naturforschung B 59, 559, 2004; COD 7222537). The relaxed volume is 1.8% larger. In the measured cell, the relaxed fractional coordinates put every atom within 0.03 Å of its measured place.", "Measured on LaGe (Pnma): Sommerfeld coefficient 2.5 mJ/(K² mol of atoms) (from the heat capacity, on a single crystal).", "Measured on LaGe (Pnma): band gap 0 eV (metallic, no gap).", "Measured: volume 26.46 Å³/atom (diffraction)."], "structure": {"cell": {"a": 4.582, "b": 13.891, "c": 6.772}, "sites": [["La", "4c", 0, 0.0466, 0.25], ["La", "4c", 0, 0.7737, 0.25], ["Ge", "8f", 0, 0.4004, 0.0568]], "relaxed_in": "r²SCAN", "before_relaxation": {"source": "a measured one from the Crystallography Open Database", "space_group": "Cmcm", "cell": {"a": 4.559, "b": 13.766, "c": 6.745}, "sites": [["La", "4c", 0, 0.0483, 0.25], ["La", "4c", 0, 0.7744, 0.25], ["Ge", "8f", 0, 0.4021, 0.0557]]}}, "notes_on_the_results": {"notes": ["Another structure of this formula, one from the Materials Project in space group Pnma, lies 14 meV per atom above the crystal.", "This is the lowest state found from eight collinear starts. The list's distances and energies, per La, are from rougher runs with fewer k-points, on the structure relaxed from parallel spins. With the full k-points, and relaxed only where that promised a gain, this state lies within 0.1 meV per La of parallel spins."]}, "run_times": {"relaxation_and_ground_state": ["r²SCAN single point, 11 runs: from 5 s (8 atoms, 144 k-points, light settings) to 3.0 min (8 atoms, 432 k-points, spin-polarised) on 4 vCPUs, summing to 12 min.", "r²SCAN single point (16 atoms, 72 k-points, spin-polarised, light settings): 27 s on 16 vCPUs (AMD EPYC).", "r²SCAN relaxation (8 atoms, 192 k-points, 6 steps): 80 s on 4 vCPUs (AMD EPYC).", "r²SCAN single point with band energies (8 atoms, 192 k-points, bands at 188 k-points): 36 s on 4 vCPUs (Intel Xeon 6975P-C).", "Together these used 62 vCPU-minutes."]}}